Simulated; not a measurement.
{"formula": "Al4VO7", "space_group": "Cmcm", "property": "magnetocrystalline anisotropy and orbital moments", "method": {"name": "r²SCAN with spin–orbit coupling, in the projected form, by second variation", "program": "dft", "known_error": "Our tests hardly cover such a crystal, and so don't give its error. r²SCAN has no unique form for spins that can tilt. On 60 random magnets with small cells, in the DFT code but with older PAW data and coarser k-meshes, the spin–orbit part in its multicollinear form, which we trust less, differed from the projected form's by a median of 21%, and had the other sign for 6. In the projected form, second variation came within 10% of self-consistent runs for 56 of the 58 of those that had both."}, "notes": ["Spin–orbit coupling is added to the collinear state by second variation. In r²SCAN the spin moments within atomic spheres are V ±2.25 μB. This calculation leaves out the U, so its moments and gap differ from the ground state's. Without spin–orbit coupling, and on a rough k-mesh, the gap is about 1.0 eV.", "The anisotropy is for 0 K, and includes the dipolar energy. We haven't tested the orbital moments against measurements.", "The remaining notes are on the crystal's structure and ground state.", "In our tests on oxides, the gap in r²SCAN with a U missed measured ones by 0.5 eV on average, and was about as often too wide as too narrow.", "r²SCAN+U can choose the wrong magnetic order, or give one to a crystal that really has none."], "caution": "Some of these results are doubtful; see the notes after them.", "values": {"anisotropy_constant_MJ_per_m3": 0.0053, "anisotropy_energy_meV_per_magnetic_atom": 0.0046, "easy_axis": "c", "hard_axis": "b", "direction_is_clear_of_the_known_error": false, "orbital_moments_μB": {"spins along c": {"V": -0.033}, "spins along a": {"V": -0.032}}}, "structure": {"cell": {"a": 12.802, "b": 7.168, "c": 5.991}, "sites": [["Al", "8e", 0.1948, 0, 0], ["Al", "8g", 0.1126, 0.3424, 0.25], ["V", "4c", 0, 0.771, 0.25], ["O", "4c", 0, 0.4787, 0.25], ["O", "8g", 0.2294, 0.4812, 0.25], ["O", "16h", 0.1168, 0.199, 0.0134]], "relaxed_in": "r²SCAN+U (U = 1 eV on V)", "starting_structure": "a calculated one from the Alexandria database"}, "ground_state": {"method": "r²SCAN+U", "program": "dft", "energy_above_hull_meV_per_atom": 103, "magnetic_order": "antiferromagnetic"}, "notes_on_the_results": {"notes": ["In the calculated order, spins are opposed in all of the V–V pairs at 4.44 Å and in all at 4.91 Å. The real crystal's pattern can be another.", "These values may be far off, even in sign, since it is an insulator whose V has 3 of one spin's d orbitals, and none of the other's, over 80% full, but doesn't lie in an octahedron of anions.", "The easiest direction comes out as c. Spins along a cost 0.0046 meV per magnetic atom more, and along b, the hardest, 0.0295. The barrier between the first two is K = 0.0053 MJ/m³. K is less than semilocal functionals usually miss by in an insulator, so which direction is easier isn't settled.", "In meV per magnetic atom, the energy along a less that along c is made of +0.0103 from spin–orbit coupling in second variation and −0.0057 from the dipolar fields between the atoms (without a sample's shape). Half the change in each element's spin–orbit energy is Al +0.0002, V +0.0098, O +0.0003. That splits what two elements cause together equally between them, and would add up to the first part if second order were exact.", "Orbital moments are means over a site's atoms, projected on orthogonalised (Löwdin) atomic orbitals, in second variation, and positive where parallel to the atom's spin.", "The dipolar part is summed over the spin density of the run without spin–orbit coupling. It leaves out each atom's field on itself, taking an atom to be all the points that lie nearest to it. With touching spheres as the atoms, it would be −0.0082 meV per magnetic atom, in place of −0.0057.", "In its projected form, r²SCAN sees the spin density only along the direction that is being tested, so a tilt of the spins away from that direction has no exchange field.", "The finest k-mesh has 288 points, with a smearing of 0.05 eV. The directions are compared by their free energies at that smearing. The PAW data and the cutoff, of 594 eV, are the defaults of the DFT code.", "The remaining notes are on the crystal's structure and ground state.", "The lowest calculated mixture of competing phases rests on the fitted energy of V, with which that metal's compounds are usually off by 0.1 eV for each of its atoms, and seldom by over 0.3. Alloys and other metal-rich compounds of V are left out in r²SCAN+U, and one of them might lower the mixture."]}, "run_times": {"this_property": ["r²SCAN single point (24 atoms, 36 k-points, spin-polarised): 26 s on 4 vCPUs (Intel Xeon).", "NumPy and SciPy, dipolar sum over the spin density: 22 s on 4 vCPUs (Intel Xeon).", "r²SCAN single point with force-theorem magnetic anisotropy, continued from the converged state, 2 runs (24 atoms, 36 k-points, spin-polarised): 69 s and 3.4 min (288-point k-mesh for the non-self-consistent bands) on 4 vCPUs (Intel Xeon).", "Together these used 21 vCPU-minutes."]}}